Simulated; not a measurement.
{"formula": "Hf2Au", "space_group": "I4/mmm", "property": "relaxed structure and ground state", "method": {"name": "revPBE", "program": "dft", "in_general": "The crystal is relaxed with density functional theory in a plane-wave PAW code, using revPBE, a GGA functional, with spin. DFT starts from a learned potential's guess (PET-MAD or PET-OMat) where that lies near the starting structure, and from the starting structure too where the guess goes far. A few collinear magnetic orders are tried wherever a moment survives, and the relaxation keeps the starting symmetry unless such an order lowers it. All this is at 0 K, for perfectly ordered crystals, without zero-point energy, spin–orbit coupling, a Hubbard U or long-range dispersion forces."}, "structure": {"cell": {"a": 3.266, "c": 11.814}, "sites": [["Hf", "4e", 0, 0, 0.3375], ["Au", "2a", 0, 0, 0]], "relaxed_in": "revPBE", "starting_structure": "a measured one from the Crystallography Open Database", "before_relaxation": {"space_group": "I4/mmm", "cell": {"a": 3.231, "c": 11.606}, "sites": [["Hf", "4e", 0, 0, 0.34], ["Au", "2a", 0, 0, 0]]}}, "values": {"volume_Å3_per_atom": 21.0, "density_g_per_cm3": 14.6, "formation_energy_eV_per_atom": -0.432, "band_gap_eV": 0.0, "magnetic_order": "none"}, "measured": ["Measured at an unlisted temperature: a = 3.231 Å and c = 11.606 Å (Transactions of the Metallurgical Society of AIME 224, 195, 1962; COD 1510176). The relaxed volume is 4.0% larger. In the measured cell, the relaxed fractional coordinates put every atom within 0.03 Å of its measured place."], "notes_on_the_results": {"notes": ["Relaxed Hf₂Au: space group I4/mmm, 3 atoms in the primitive cell, 21.00 Å³ per atom, 14.60 g/cm³", "Neighbours: Hf has 4 Au at 3.00 Å and 8 Hf (4 at 3.10 and 4 at 3.27 Å) [cuboctahedron]. Au has 8 Hf at 3.00 Å and 4 Au at 3.27 Å [cuboctahedron].", "Formation energy: −0.432 eV per atom, from hcp Hf (space group P6_3/mmc) and fcc Au (space group Fm-3m).", "Magnetism: no moments. No lower state came from starting with parallel spins.", "Band gap (revPBE): none, so it is a metal. The density of states at the Fermi level, averaged over about 0.1 eV, is 0.35 per eV per atom."]}, "run_times": {"this_calculation": ["revPBE single point, 4 runs (3 atoms): from 4 s (512 k-points, light settings) to 5 s (512 k-points, spin-polarised, light settings) on 4 vCPUs (AMD EPYC), summing to 19 s.", "revPBE relaxation, 2 runs (3 atoms): 7 s (800 k-points, 5 steps) and 12 s (3,200 k-points, 3 steps) on 4 vCPUs (AMD EPYC).", "revPBE single point with band energies (3 atoms, 800 k-points, bands at 278 k-points): 8 s on 4 vCPUs (AMD EPYC).", "Together these used 3.1 vCPU-minutes."]}}